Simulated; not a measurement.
{"material": "amorphous Al₄₅Si₃₀Y₂₅ oxide", "nominal_atomic_percent": {"Al": 16.98, "O": 62.26, "Si": 11.32, "Y": 9.43}, "how_its_cells_were_made": "The learned potential PET-MAD-S 1.6 cooled 6 melts of about 98 atoms (starting temperature 3700 to 4200 K) at 82 to 93 K/ps, with its pressure corrected to DFT's, to 45% of their starting temperature, and then to 300 K in a few ps. VASP, in r²SCAN+rVV10 without spin, then relaxed each glass's atoms and volume at 0 K. Springs kept the hot anions from pairing. So fast a quench leaves more disorder than a real glass has, and the composition may really crystallise or unmix.", "cell": "Number 3 of 6. One cell's values scatter about the glass's.", "atoms_in_the_cell": {"Al": 17, "O": 61, "Si": 11, "Y": 9}, "structure": {"method": "A learned potential's quench, last relaxed in r²SCAN+rVV10 by our DFT code.", "cubic_cell_side_angstrom": 10.699, "positions_angstrom": {"Al": [[7.34, 9.9, 1.3], [1.93, 9.37, 7.02], [4.16, 0.2, 5.06], [8.31, 6.12, 7.97], [7.58, 1.87, 0.58], [8.61, 5.11, 3.7], [8.17, 3.25, 6.11], [8.23, 9.29, 9.01], [0.92, 6.25, 0.99], [10.27, 0.64, 2.05], [10.2, 6.6, 9.58], [2.29, 5.15, 4.43], [2.73, 7.94, 3.3], [4.16, 10.23, 8.31], [9.24, 3.73, 9.16], [2.62, 5.74, 9.07], [5.48, 8.49, 5.35]], "O": [[8.91, 2.12, 9.97], [1.33, 6.57, 9.97], [0.44, 9.94, 1.49], [5.2, 4.01, 6.99], [5.36, 0.79, 7.85], [4.62, 1.91, 5.37], [8.41, 8.63, 1.95], [7.78, 10.17, 7.51], [7.22, 9.13, 10.4], [7.35, 3.25, 1.57], [2.5, 0.78, 4.3], [6.02, 5.34, 0.49], [4.23, 8.92, 4.15], [3.38, 6.46, 4.06], [0.84, 10.46, 6.1], [8.87, 7.65, 9.01], [10.53, 0.35, 3.82], [9.76, 2.68, 5.62], [8.85, 5.33, 9.77], [6.69, 7.55, 4.5], [9.23, 6.69, 4.15], [8.09, 6.98, 6.49], [5.92, 10.19, 5.63], [9.88, 4.17, 3.06], [8.3, 4.13, 7.67], [1.48, 7.07, 2.36], [8.58, 0.65, 1.51], [5.01, 7.18, 6.45], [7.47, 5.65, 2.48], [3.79, 2.11, 1.04], [0.83, 5.43, 5.39], [6.22, 0.68, 0.85], [10.03, 6.91, 0.72], [3.53, 4.1, 5.16], [7.54, 4.41, 4.94], [0.29, 3.62, 9.08], [3.3, 9.11, 1.9], [10.3, 6.05, 7.76], [5.96, 9.06, 2.05], [10.21, 1.43, 7.79], [3.28, 4.3, 9.79], [2.02, 5.33, 7.51], [1.33, 7.8, 6.7], [4.0, 0.32, 10.0], [5.89, 2.51, 10.05], [5.3, 8.87, 8.39], [7.4, 1.63, 6.25], [6.55, 6.37, 8.52], [5.27, 4.24, 2.94], [0.95, 4.51, 1.1], [8.95, 9.1, 4.93], [1.5, 8.99, 4.07], [4.12, 6.57, 8.91], [2.78, 2.55, 7.24], [9.62, 10.2, 9.52], [0.88, 1.02, 10.04], [0.48, 2.15, 1.79], [4.75, 0.46, 3.25], [3.5, 10.03, 6.51], [2.44, 9.51, 8.68], [1.85, 3.8, 3.34]], "Si": [[6.55, 0.38, 6.9], [0.9, 6.28, 6.79], [4.03, 3.06, 6.38], [10.11, 0.99, 9.33], [5.27, 7.31, 8.07], [0.5, 3.64, 2.43], [4.65, 9.65, 2.66], [8.25, 7.65, 5.06], [6.45, 4.55, 1.83], [1.23, 10.52, 4.5], [4.95, 1.4, 0.09]], "Y": [[2.05, 9.91, 0.08], [5.48, 5.41, 4.97], [7.72, 7.07, 0.55], [0.73, 3.22, 6.97], [5.39, 4.48, 9.24], [1.86, 2.9, 10.52], [9.38, 0.42, 5.93], [10.24, 8.33, 2.85], [3.84, 2.52, 3.25]]}}, "density": {"method": "The volume that VASP's r²SCAN+rVV10 gave after the learned potential's quench.", "known_error": "It was 4% from the measured density (root mean square) in 45 oxide glasses and dense films.", "g_per_cm3": 3.45}, "thermal_conductivity": {"method": "Calculated by the harmonic theory of Allen and Feldman, in r²SCAN+rVV10 without spin, by our plane-wave PAW DFT code. That relaxed the cell's atoms again at its volume, to 0.003 eV/Å, and found its force constants by perturbation theory, at 500 eV and Γ. They were interpolated to 4×4×4 wavevectors, with the long-ranged forces of the Born charges. A mode's diffusivity sums its couplings to the others by the heat flux, and we gave that sum's delta function a Gaussian's standard deviation of 1.4 meV, which is four spacings of the lower half of the modes. The modes have Bose–Einstein statistics, and the structure is frozen at every temperature. Anharmonicity, the long free paths of sound waves, any electrons' heat and a film's interfaces are left out.", "known_error": "It usually reads low, and it failed its check on films. For about 55 bulk oxide glasses at room temperature, it gave a median 0.8 of the measured value, and 0.65 to 1.1 for eight in ten. About a quarter of those were measured as diffusivities, which we multiplied by our own heat capacities. For 19 oxide and nitride films the median was 0.8 too, but that range was 0.5 to 1.6, and it predicted the changes between one laboratory's films no better than assuming none. In–Zn and In–Ga–Zn oxides read 0.45 to 0.75, and no oxide of Hf or Zr could be checked. Other temperatures are nearly unchecked, and the cold values can be much lower still, as Si₃N₄'s was at 100 K.", "at_300_k_w_per_m_k": 0.952, "along_x_y_and_z_at_300_k_w_per_m_k": [0.965, 0.964, 0.927], "by_temperature_w_per_m_k": {"100 K": 0.45, "150 K": 0.644, "200 K": 0.782, "250 K": 0.88, "300 K": 0.952, "400 K": 1.05, "500 K": 1.1, "600 K": 1.13}}, "dielectric_response": {"method": "Perturbation theory in r²SCAN+rVV10 by our DFT code, on a shifted 2×2×2 mesh, with the ions' part from the harmonic modes at Γ. One soft mode can dominate that part in a cell.", "known_error": "These weren't themselves checked against measurements. In 356 oxide cells both constants were a median 2% above those of a method in VASP, whose static constant erred by about 25% against measured oxides. That one was 1.6 to 1.8 times too high for five of nine films with much La or Zr, and only 0.4 to 0.6 of the four highest measured constants, those of Nb₂O₅, SrTa₂O₆, LaLuO₃ and a bismuth borate.", "electronic_dielectric_constant": 2.87, "static_dielectric_constant": 8.61, "mean_born_charges_e": {"Al": 2.78, "O": -1.87, "Si": 3.12, "Y": 3.65}}, "run_times": ["r²SCAN+rVV10 relaxation, perturbation theory with a field and Allen–Feldman sums in our DFT code (98 atoms): 366 s on 16 vCPUs (AMD EPYC)."]}